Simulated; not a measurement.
{"formula": "Fe2MnSi", "space_group": "Fm-3m", "property": "relaxed structure and ground state", "method": {"name": "PBEsol", "program": "dft", "in_general": "The crystal is relaxed with density functional theory in a plane-wave PAW code, using PBEsol, a GGA functional, with spin. DFT starts from a learned potential's guess (PET-MAD or PET-OMat) where that lies near the starting structure, and from the starting structure too where the guess goes far. A few collinear magnetic orders are tried wherever a moment survives, and the relaxation keeps the starting symmetry unless such an order lowers it. All this is at 0 K, for perfectly ordered crystals, without zero-point energy, spin–orbit coupling, a Hubbard U or long-range dispersion forces."}, "caution": "Some of these results are doubtful; see the notes after them.", "structure": {"cell": {"a": 5.523}, "sites": [["Fe", "8c", 0.25, 0.25, 0.25], ["Mn", "4a", 0, 0, 0], ["Si", "4b", 0.5, 0.5, 0.5]], "relaxed_in": "PBEsol", "starting_structure": "a calculated one from the Materials Project", "before_relaxation": {"space_group": "Fm-3m", "cell": {"a": 5.547}, "sites": [["Fe", "8c", 0.25, 0.25, 0.25], ["Mn", "4a", 0, 0, 0], ["Si", "4b", 0.5, 0.5, 0.5]]}}, "values": {"volume_Å3_per_atom": 10.53, "density_g_per_cm3": 7.68, "formation_energy_eV_per_atom": -0.376, "band_gap_eV": 0.0, "magnetic_order": "antiferromagnetic", "net_spin_moment_μB_per_formula_unit": 0.0, "largest_atomic_spin_moment_μB": 2.38}, "notes_on_the_results": {"notes": ["Relaxed Fe₂MnSi: space group Fm-3m, 4 atoms in the primitive cell, 10.53 Å³ per atom, 7.68 g/cm³", "Neighbours: Fe has 4 Si at 2.39 Å, 4 Mn at 2.39 Å and 6 Fe at 2.76 Å. Mn has 8 Fe at 2.39 Å and 6 Si at 2.76 Å. Si has 8 Fe at 2.39 Å and 6 Mn at 2.76 Å. The shortest Mn–Mn distance is 3.91 Å and Si–Si 3.91 Å.", "Formation energy: −0.376 eV per atom, from hcp Fe (space group P6_3/mmc, antiferromagnetic in PBEsol, unlike the real metal; PBEsol puts this form 37 meV per atom lower than bcc Fe), α-Mn (space group I-43m, taken as ferrimagnetic, unlike the real metal) and Si (space group Fd-3m).", "Magnetism: antiferromagnetic, with no net moment. Spins are opposed in 1/4 of the Fe–Mn pairs at 2.39 Å and in half of the Fe–Fe pairs at 2.76 Å. The moments within atomic spheres, whose radii are about 0.4 of each atom's shortest bond and so grow with it, are Fe ±0.51, Mn ±2.38 μB.", "This is the lowest state found from 14 collinear starts. On the structure relaxed from parallel spins, rougher runs with fewer k-points give the states these energies in meV per Fe or Mn atom, by the share of Mn–Mn pairs that are opposed: this order (half at 3.90 Å and all at 5.52 Å), −3.8; parallel, 0; half at 3.90 Å and 2/3 at 5.52 Å, +12.7; 2/3 at 3.90 Å and none at 5.52 Å, +27. With each relaxed and with the full k-points, this state lies 7.1 meV per Fe or Mn atom below parallel spins. The list leaves out the state without moments, which lies at +268.", "This order shifts atoms by up to 0.02 Å, which is averaged out in the structure above.", "Band gap (PBEsol): none, so it is a metal. The density of states at the Fermi level, averaged over about 0.1 eV, is 0.81 per eV per atom."]}, "run_times": {"this_calculation": ["PBEsol single point, 14 runs: from 3 s (4 atoms, 6×6×6 k-mesh, spin-polarised) to 12 s (8 atoms, 512 k-points, spin-polarised, light settings) on 4 vCPUs (Intel Xeon), summing to 86 s.", "PBEsol single point, 2 runs (spin-polarised): 8 s (16 atoms, 540 k-points) and 10 s (8 atoms, 2,916 k-points) on 16 vCPUs (AMD EPYC).", "PBEsol relaxation, 4 runs (spin-polarised): from 6 s (4 atoms, 1,024 k-points, 5 steps) to 21 s (8 atoms, 392 k-points, 10 steps) on 4 vCPUs (Intel Xeon), summing to 47 s.", "PBEsol relaxation, 2 runs (spin-polarised): 4 s (8 atoms, 500 k-points, 5 steps) and 12 s (16 atoms, 240 k-points, 8 steps) on 16 vCPUs (AMD EPYC).", "PBEsol single point, 3 runs (spin-polarised, light settings): from 4 s (4 atoms, 9×9×9 k-mesh) to 19 s (8 atoms, 512 k-points) on 4 vCPUs (Intel Xeon), summing to 29 s.", "PBEsol single point (16 atoms, 256 k-points, spin-polarised, light settings): 9 s on 16 vCPUs (AMD EPYC).", "PBEsol single point with band energies (8 atoms, 2,916 k-points, bands at 300 k-points, spin-polarised): 10 s on 16 vCPUs (AMD EPYC).", "Together these used 25 vCPU-minutes."]}}